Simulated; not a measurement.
{"formula": "Sr2VWO6", "space_group": "C2/m", "property": "electric field gradients and quadrupole couplings", "method": {"name": "r²SCAN+U (U = 1 eV on V and 3 eV on W)", "program": "dft", "known_error": "In our tests on 74 crystals, none a known magnet or with a U, 83 quadrupole couplings lay typically 10% from the measured ones, but small ones can be far off, and in four salts with nearly degenerate d orbitals Fe's Mössbauer splittings were mostly 1.6 to 3 times too large."}, "notes": ["The gradients are for atoms at rest. Vzz is the tensor's principal value of largest size. A coupling is the size of eQVzz/h, for the isotope's tabulated quadrupole moment Q (Stone, IAEA, INDC(NDS)-0833, 2021). A site's number counts its element's sites in the structure's order.", "Spin–orbit coupling is left out, which can move the gradients at and beside W. In our tests it moved some heavy elements' by next to nothing, and Bi's in Bi₂Se₃ by over half.", "We haven't compared a gradient at W with measurement, so the known error doesn't cover it.", "The gradients are those of the magnetic state, whose order, uneven filling of the orbitals or slight distortion can give a site a gradient or an asymmetry that the structure's symmetry forbids. Where it makes a site's atoms differ, the largest is given. An NQR line leaves out the hyperfine field of that order, which would split it.", "The remaining notes are on the crystal's structure and ground state.", "The crystal's structure is within 0.1 Å of space group I4/m.", "The gap in r²SCAN+U may be too narrow, but a U on Mo or W can also open a gap in a crystal that is really a metal.", "The magnetic orders were compared without spin–orbit coupling, which is strong on W, and can change which is lowest.", "r²SCAN+U can choose the wrong magnetic order, or give one to a crystal that really has none.", "With a U, an order of the d orbitals can distort a crystal far more than it really does."], "caution": "The crystal's structure or ground state is in some doubt; see the notes after the results.", "structure": {"cell": {"a": 7.858, "b": 7.977, "c": 5.552, "beta": 134.95}, "sites": [["Sr", "4g", 0, 0.2488, 0], ["V", "2c", 0, 0, 0.5], ["W", "2d", 0, 0.5, 0.5], ["O", "4h", 0, 0.2497, 0.5], ["O", "4i", 0.2186, 0, 0.998], ["O", "4i", 0.2885, 0, 0.5591]], "relaxed_in": "r²SCAN+U (U = 1 eV on V and 3 eV on W)", "starting_structure": "a calculated one from the Alexandria database"}, "values": {"sites": {"Sr": {"Vzz_1e21_V_per_m2": -1.9, "asymmetry": 0.68, "isotope": "87Sr", "quadrupole_coupling_size_MHz": 14.0, "highest_NQR_line_MHz": 2.24}, "V": {"Vzz_1e21_V_per_m2": -5.95, "asymmetry": 0.3, "Vzz_axis": "towards a neighbouring O", "isotope": "51V", "quadrupole_coupling_size_MHz": 7.48, "highest_NQR_line_MHz": 1.59}, "W": {"Vzz_1e21_V_per_m2": -3.1, "asymmetry": 0.76}, "O1": {"Vzz_1e21_V_per_m2": 3.91, "asymmetry": 0.33, "isotope": "17O", "quadrupole_coupling_size_MHz": 2.42, "highest_NQR_line_MHz": 0.712}, "O2": {"Vzz_1e21_V_per_m2": 3.45, "asymmetry": 0.13, "isotope": "17O", "quadrupole_coupling_size_MHz": 2.14, "highest_NQR_line_MHz": 0.639}, "O3": {"Vzz_1e21_V_per_m2": 1.73, "asymmetry": 0.36, "isotope": "17O", "quadrupole_coupling_size_MHz": 1.07, "highest_NQR_line_MHz": 0.313}}}, "ground_state": {"method": "r²SCAN+U", "program": "dft", "energy_above_hull_meV_per_atom": 0, "magnetic_order": "antiferromagnetic"}, "notes_on_the_results": {"notes": ["By Löwdin's projections, V's d orbitals hold 3.32 electrons, and dxy + dx²−y² − (dxz + dyz)/2 − dz² is −0.55, with z along the axis of Vzz. These counts move charge from anions to cations, so they compare only between sites with like neighbours, and to about 0.03 electron. A positive imbalance makes Vzz more positive, but uneven p orbitals, which aren't counted, often outweigh it.", "The remaining notes are on the crystal's structure and ground state.", "The crystal's relaxation began in space group P2_1/c with 20 atoms in the primitive cell, and ended within 0.03 Å of the higher symmetry of space group C2/m.", "The lowest calculated mixture of competing phases rests on the fitted energy of W, with which that metal's compounds are usually off by 0.1 eV for each of its atoms, and seldom by over 0.3. Alloys and other metal-rich compounds of W are left out in r²SCAN+U, and one of them might lower the mixture.", "The electrons with a U may settle in several states, and this is the lowest that a search found in this cell."]}, "run_times": {"this_property": ["r²SCAN+U single point with electric field gradients (40 atoms, 90 k-points, spin-polarised): 79 s on 16 vCPUs (AMD EPYC).", "r²SCAN+U single point (40 atoms, 90 k-points, spin-polarised): 1.7 min on 16 vCPUs (AMD EPYC).", "Together these used 49 vCPU-minutes."]}}